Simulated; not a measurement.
{"series": "Core levels of the products of the adsorption of SiMeCl3 on Ru(0001)", "what_changes": "how the surface is ended", "about": "These values are gathered from the members' own records, and the series may have further members that aren't given here. A pair of members is compared in the methods that have both. The methods disagree on it if two put it in opposite orders, each by more than any stated margin, and it's otherwise too close to tell if one is within that margin. Signs are counted likewise. A percentage is null where the mean size is within the margin. Agreement between methods doesn't show that they're right.", "quantities": [{"quantity": "Si 2p3/2 binding energy from the Fermi level, in eV", "methods_and_checks": ["Plane-wave PAW DFT in VASP 6.6.1, as the difference of total energies with and without a core hole, corrected on a surface for the hole's periodic images. Each functional takes the same structure, which r²SCAN+rVV10 in our DFT code relaxed, mostly from a learned potential's proposal. Each element's binding energies are tied to one measured line, so the functionals' agreement on their size shows little, and it's their changes between members that test them. The runs have a frozen core, and on our test molecules r²SCAN's 2p shifts of Al, Si, P and S were on average 6 to 7% larger than all-electron PySCF's, by up to 0.6 eV, and some metals' were off by as large a share or more. A small shift whose initial- and final-state parts nearly cancel can be off by a larger one. A member with unlike atoms of an element gives the sort that its note names. Unless the quantity names an element, that atom can be of another element from one member to the next, as the one that binds comes first. Outside metals each face has its own zero, its vacuum level, so a change of binding energy between faces includes that of their potentials, and spectra wouldn't show it as it stands. Members can differ in their site and coverage, and their own records have the known errors."], "members": [{"member": "bare Ru(0001)", "note": "2p3/2 of Si in CH3Cl2Si, bonded to C and 2 Cl, and to Ru of the surface; its sort is unchecked against measurements", "r²SCAN": 100.84, "RPBE": 100.82, "PBEsol": 100.84}, {"member": "Ru(0001), with a quarter layer of O in hcp hollows (2×2)", "note": "2p3/2 of Si in CH3ClSi, bonded to C and Cl, and to O and Ru of the surface; its sort is unchecked against measurements", "r²SCAN": 100.28, "RPBE": 100.3, "PBEsol": 100.35}], "agreement": {"margin": 0.1, "all methods": {"on_each_member's_sign": {"agree": 2, "disagree": 0}, "on_each_pair's_order": {"agree": 1, "disagree": 0}}, "RPBE against r²SCAN": {"on_each_member's_sign": {"agree": 2, "disagree": 0}, "on_each_pair's_order": {"agree": 1, "disagree": 0}, "mean_difference": 0.0, "mean_absolute_difference_as_percent_of_the_mean_size": 0.0, "mean_absolute_difference_in_changes_between_members_as_percent_of_their_mean_size": 7.1}, "PBEsol against r²SCAN": {"on_each_member's_sign": {"agree": 2, "disagree": 0}, "on_each_pair's_order": {"agree": 1, "disagree": 0}, "mean_difference": 0.035, "mean_absolute_difference_as_percent_of_the_mean_size": 0.0, "mean_absolute_difference_in_changes_between_members_as_percent_of_their_mean_size": 12.5}}}, {"quantity": "shift from free SiMeCl3's Si bonded to C and 3 Cl, in eV", "methods_and_checks": ["Plane-wave PAW DFT in VASP 6.6.1, as the difference of total energies with and without a core hole, corrected on a surface for the hole's periodic images. Each functional takes the same structure, which r²SCAN+rVV10 in our DFT code relaxed, mostly from a learned potential's proposal. Each element's binding energies are tied to one measured line, so the functionals' agreement on their size shows little, and it's their changes between members that test them. The runs have a frozen core, and on our test molecules r²SCAN's 2p shifts of Al, Si, P and S were on average 6 to 7% larger than all-electron PySCF's, by up to 0.6 eV, and some metals' were off by as large a share or more. A small shift whose initial- and final-state parts nearly cancel can be off by a larger one. A member with unlike atoms of an element gives the sort that its note names. Unless the quantity names an element, that atom can be of another element from one member to the next, as the one that binds comes first. Outside metals each face has its own zero, its vacuum level, so a change of binding energy between faces includes that of their potentials, and spectra wouldn't show it as it stands. Members can differ in their site and coverage, and their own records have the known errors."], "members": [{"member": "bare Ru(0001)", "note": "2p3/2 of Si in CH3Cl2Si, bonded to C and 2 Cl, and to Ru of the surface; counted from free SiMeCl3's Si bonded to C and 3 Cl; its sort is unchecked against measurements", "r²SCAN": -3.26, "RPBE": -3.24, "PBEsol": -2.99}, {"member": "Ru(0001), with a quarter layer of O in hcp hollows (2×2)", "note": "2p3/2 of Si in CH3ClSi, bonded to C and Cl, and to O and Ru of the surface; counted from free SiMeCl3's Si bonded to C and 3 Cl; its sort is unchecked against measurements", "r²SCAN": -3.66, "RPBE": -3.6, "PBEsol": -3.36}], "agreement": {"margin": 0.1, "all methods": {"on_each_member's_sign": {"agree": 2, "disagree": 0}, "on_each_pair's_order": {"agree": 1, "disagree": 0}}, "RPBE against r²SCAN": {"on_each_member's_sign": {"agree": 2, "disagree": 0}, "on_each_pair's_order": {"agree": 1, "disagree": 0}, "mean_difference": 0.04, "mean_absolute_difference_as_percent_of_the_mean_size": 1.2, "mean_absolute_difference_in_changes_between_members_as_percent_of_their_mean_size": 10.0}, "PBEsol against r²SCAN": {"on_each_member's_sign": {"agree": 2, "disagree": 0}, "on_each_pair's_order": {"agree": 1, "disagree": 0}, "mean_difference": 0.285, "mean_absolute_difference_as_percent_of_the_mean_size": 8.2, "mean_absolute_difference_in_changes_between_members_as_percent_of_their_mean_size": 7.5}}}, {"quantity": "Cl 2p3/2 binding energy from the Fermi level, in eV", "methods_and_checks": ["Plane-wave PAW DFT in VASP 6.6.1, as the difference of total energies with and without a core hole, corrected on a surface for the hole's periodic images. Each functional takes the same structure, which r²SCAN+rVV10 in our DFT code relaxed, mostly from a learned potential's proposal. Each element's binding energies are tied to one measured line, so the functionals' agreement on their size shows little, and it's their changes between members that test them. The runs have a frozen core, and on our test molecules r²SCAN's 2p shifts of Al, Si, P and S were on average 6 to 7% larger than all-electron PySCF's, by up to 0.6 eV, and some metals' were off by as large a share or more. A small shift whose initial- and final-state parts nearly cancel can be off by a larger one. A member with unlike atoms of an element gives the sort that its note names. Unless the quantity names an element, that atom can be of another element from one member to the next, as the one that binds comes first. Outside metals each face has its own zero, its vacuum level, so a change of binding energy between faces includes that of their potentials, and spectra wouldn't show it as it stands. Members can differ in their site and coverage, and their own records have the known errors."], "members": [{"member": "bare Ru(0001)", "note": "2p3/2 of Cl, bonded to 3 Ru of the surface; its sort is unchecked against measurements", "r²SCAN": 198.86, "RPBE": 198.93, "PBEsol": 198.98}, {"member": "Ru(0001), with a quarter layer of O in hcp hollows (2×2)", "note": "2p3/2 of Cl, bonded to 3 Ru of the surface; its sort is unchecked against measurements", "r²SCAN": 198.46, "RPBE": 198.55, "PBEsol": 198.62}], "agreement": {"margin": 0.1, "all methods": {"on_each_member's_sign": {"agree": 2, "disagree": 0}, "on_each_pair's_order": {"agree": 1, "disagree": 0}}, "RPBE against r²SCAN": {"on_each_member's_sign": {"agree": 2, "disagree": 0}, "on_each_pair's_order": {"agree": 1, "disagree": 0}, "mean_difference": 0.08, "mean_absolute_difference_as_percent_of_the_mean_size": 0.0, "mean_absolute_difference_in_changes_between_members_as_percent_of_their_mean_size": 5.0}, "PBEsol against r²SCAN": {"on_each_member's_sign": {"agree": 2, "disagree": 0}, "on_each_pair's_order": {"agree": 1, "disagree": 0}, "mean_difference": 0.14, "mean_absolute_difference_as_percent_of_the_mean_size": 0.1, "mean_absolute_difference_in_changes_between_members_as_percent_of_their_mean_size": 10.0}}}, {"quantity": "shift from free SiMeCl3's Cl bonded to Si, in eV", "methods_and_checks": ["Plane-wave PAW DFT in VASP 6.6.1, as the difference of total energies with and without a core hole, corrected on a surface for the hole's periodic images. Each functional takes the same structure, which r²SCAN+rVV10 in our DFT code relaxed, mostly from a learned potential's proposal. Each element's binding energies are tied to one measured line, so the functionals' agreement on their size shows little, and it's their changes between members that test them. The runs have a frozen core, and on our test molecules r²SCAN's 2p shifts of Al, Si, P and S were on average 6 to 7% larger than all-electron PySCF's, by up to 0.6 eV, and some metals' were off by as large a share or more. A small shift whose initial- and final-state parts nearly cancel can be off by a larger one. A member with unlike atoms of an element gives the sort that its note names. Unless the quantity names an element, that atom can be of another element from one member to the next, as the one that binds comes first. Outside metals each face has its own zero, its vacuum level, so a change of binding energy between faces includes that of their potentials, and spectra wouldn't show it as it stands. Members can differ in their site and coverage, and their own records have the known errors."], "members": [{"member": "bare Ru(0001)", "note": "2p3/2 of Cl, bonded to 3 Ru of the surface; counted from free SiMeCl3's Cl bonded to Si; its sort is unchecked against measurements", "r²SCAN": -2.37, "RPBE": -2.39, "PBEsol": -2.11}, {"member": "Ru(0001), with a quarter layer of O in hcp hollows (2×2)", "note": "2p3/2 of Cl, bonded to 3 Ru of the surface; counted from free SiMeCl3's Cl bonded to Si; its sort is unchecked against measurements", "r²SCAN": -2.6, "RPBE": -2.61, "PBEsol": -2.34}], "agreement": {"margin": 0.1, "all methods": {"on_each_member's_sign": {"agree": 2, "disagree": 0}, "on_each_pair's_order": {"agree": 1, "disagree": 0}}, "RPBE against r²SCAN": {"on_each_member's_sign": {"agree": 2, "disagree": 0}, "on_each_pair's_order": {"agree": 1, "disagree": 0}, "mean_difference": -0.015, "mean_absolute_difference_as_percent_of_the_mean_size": 0.6, "mean_absolute_difference_in_changes_between_members_as_percent_of_their_mean_size": 4.3}, "PBEsol against r²SCAN": {"on_each_member's_sign": {"agree": 2, "disagree": 0}, "on_each_pair's_order": {"agree": 1, "disagree": 0}, "mean_difference": 0.26, "mean_absolute_difference_as_percent_of_the_mean_size": 10.5, "mean_absolute_difference_in_changes_between_members_as_percent_of_their_mean_size": 0.0}}}, {"quantity": "C 1s binding energy from the Fermi level, in eV", "methods_and_checks": ["Plane-wave PAW DFT in VASP 6.6.1, as the difference of total energies with and without a core hole, corrected on a surface for the hole's periodic images. Each functional takes the same structure, which r²SCAN+rVV10 in our DFT code relaxed, mostly from a learned potential's proposal. Each element's binding energies are tied to one measured line, so the functionals' agreement on their size shows little, and it's their changes between members that test them. The runs have a frozen core, and on our test molecules r²SCAN's 2p shifts of Al, Si, P and S were on average 6 to 7% larger than all-electron PySCF's, by up to 0.6 eV, and some metals' were off by as large a share or more. A small shift whose initial- and final-state parts nearly cancel can be off by a larger one. A member with unlike atoms of an element gives the sort that its note names. Unless the quantity names an element, that atom can be of another element from one member to the next, as the one that binds comes first. Outside metals each face has its own zero, its vacuum level, so a change of binding energy between faces includes that of their potentials, and spectra wouldn't show it as it stands. Members can differ in their site and coverage, and their own records have the known errors."], "members": [{"member": "bare Ru(0001)", "note": "1s of C in CH3Cl2Si, bonded to 3 H and Si; its sort is unchecked against measurements", "r²SCAN": 283.98, "RPBE": 284.04, "PBEsol": 283.99}, {"member": "Ru(0001), with a quarter layer of O in hcp hollows (2×2)", "note": "1s of C in CH3ClSi, bonded to 3 H and Si; its sort is unchecked against measurements", "r²SCAN": 283.72, "RPBE": 283.83, "PBEsol": 283.83}], "agreement": {"margin": 0.1, "all methods": {"on_each_member's_sign": {"agree": 2, "disagree": 0}, "on_each_pair's_order": {"agree": 1, "disagree": 0}}, "RPBE against r²SCAN": {"on_each_member's_sign": {"agree": 2, "disagree": 0}, "on_each_pair's_order": {"agree": 1, "disagree": 0}, "mean_difference": 0.085, "mean_absolute_difference_as_percent_of_the_mean_size": 0.0, "mean_absolute_difference_in_changes_between_members_as_percent_of_their_mean_size": 19.2}, "PBEsol against r²SCAN": {"on_each_member's_sign": {"agree": 2, "disagree": 0}, "on_each_pair's_order": {"agree": 1, "disagree": 0}, "mean_difference": 0.06, "mean_absolute_difference_as_percent_of_the_mean_size": 0.0, "mean_absolute_difference_in_changes_between_members_as_percent_of_their_mean_size": 38.5}}}, {"quantity": "shift from free SiMeCl3's C bonded to 3 H and Si, in eV", "methods_and_checks": ["Plane-wave PAW DFT in VASP 6.6.1, as the difference of total energies with and without a core hole, corrected on a surface for the hole's periodic images. Each functional takes the same structure, which r²SCAN+rVV10 in our DFT code relaxed, mostly from a learned potential's proposal. Each element's binding energies are tied to one measured line, so the functionals' agreement on their size shows little, and it's their changes between members that test them. The runs have a frozen core, and on our test molecules r²SCAN's 2p shifts of Al, Si, P and S were on average 6 to 7% larger than all-electron PySCF's, by up to 0.6 eV, and some metals' were off by as large a share or more. A small shift whose initial- and final-state parts nearly cancel can be off by a larger one. A member with unlike atoms of an element gives the sort that its note names. Unless the quantity names an element, that atom can be of another element from one member to the next, as the one that binds comes first. Outside metals each face has its own zero, its vacuum level, so a change of binding energy between faces includes that of their potentials, and spectra wouldn't show it as it stands. Members can differ in their site and coverage, and their own records have the known errors."], "members": [{"member": "bare Ru(0001)", "note": "1s of C in CH3Cl2Si, bonded to 3 H and Si; counted from free SiMeCl3's C bonded to 3 H and Si; its sort is unchecked against measurements", "r²SCAN": -1.87, "RPBE": -1.93, "PBEsol": -1.77}, {"member": "Ru(0001), with a quarter layer of O in hcp hollows (2×2)", "note": "1s of C in CH3ClSi, bonded to 3 H and Si; counted from free SiMeCl3's C bonded to 3 H and Si; its sort is unchecked against measurements", "r²SCAN": -1.96, "RPBE": -1.99, "PBEsol": -1.8}], "agreement": {"margin": 0.1, "all methods": {"on_each_member's_sign": {"agree": 2, "disagree": 0}, "on_each_pair's_order": {"agree": 0, "disagree": 0, "too_close_to_tell": 1}}, "RPBE against r²SCAN": {"on_each_member's_sign": {"agree": 2, "disagree": 0}, "on_each_pair's_order": {"agree": 0, "disagree": 0, "too_close_to_tell": 1}, "mean_difference": -0.045, "mean_absolute_difference_as_percent_of_the_mean_size": 2.3, "mean_absolute_difference_in_changes_between_members_as_percent_of_their_mean_size": null}, "PBEsol against r²SCAN": {"on_each_member's_sign": {"agree": 2, "disagree": 0}, "on_each_pair's_order": {"agree": 0, "disagree": 0, "too_close_to_tell": 1}, "mean_difference": 0.13, "mean_absolute_difference_as_percent_of_the_mean_size": 6.8, "mean_absolute_difference_in_changes_between_members_as_percent_of_their_mean_size": null}}}, {"quantity": "shift from the substrate's own line, of a surface atom that the species has changed, in eV", "methods_and_checks": ["Plane-wave PAW DFT in VASP 6.6.1, as the difference of total energies with and without a core hole, corrected on a surface for the hole's periodic images. Each functional takes the same structure, which r²SCAN+rVV10 in our DFT code relaxed, mostly from a learned potential's proposal. Each element's binding energies are tied to one measured line, so the functionals' agreement on their size shows little, and it's their changes between members that test them. The runs have a frozen core, and on our test molecules r²SCAN's 2p shifts of Al, Si, P and S were on average 6 to 7% larger than all-electron PySCF's, by up to 0.6 eV, and some metals' were off by as large a share or more. A small shift whose initial- and final-state parts nearly cancel can be off by a larger one. A member with unlike atoms of an element gives the sort that its note names. Unless the quantity names an element, that atom can be of another element from one member to the next, as the one that binds comes first. Outside metals each face has its own zero, its vacuum level, so a change of binding energy between faces includes that of their potentials, and spectra wouldn't show it as it stands. Members can differ in their site and coverage, and their own records have the known errors."], "members": [{"member": "bare Ru(0001)", "note": "3d5/2 of surface Ru bonded to 9 Ru, and to Si of the species; its sort is unchecked against measurements", "r²SCAN": -0.41, "RPBE": -0.4, "PBEsol": -0.41}, {"member": "Ru(0001), with a quarter layer of O in hcp hollows (2×2)", "note": "3d5/2 of surface Ru bonded to 9 Ru, and to Si of the species; its sort is unchecked against measurements", "r²SCAN": -0.33, "RPBE": -0.31, "PBEsol": -0.33}], "agreement": {"margin": 0.1, "all methods": {"on_each_member's_sign": {"agree": 2, "disagree": 0}, "on_each_pair's_order": {"agree": 0, "disagree": 0, "too_close_to_tell": 1}}, "RPBE against r²SCAN": {"on_each_member's_sign": {"agree": 2, "disagree": 0}, "on_each_pair's_order": {"agree": 0, "disagree": 0, "too_close_to_tell": 1}, "mean_difference": 0.015, "mean_absolute_difference_as_percent_of_the_mean_size": 4.1, "mean_absolute_difference_in_changes_between_members_as_percent_of_their_mean_size": null}, "PBEsol against r²SCAN": {"on_each_member's_sign": {"agree": 2, "disagree": 0}, "on_each_pair's_order": {"agree": 0, "disagree": 0, "too_close_to_tell": 1}, "mean_difference": 0.0, "mean_absolute_difference_as_percent_of_the_mean_size": 0.0, "mean_absolute_difference_in_changes_between_members_as_percent_of_their_mean_size": null}}}]}